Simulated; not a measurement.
{"formula": "ScAu2", "space_group": "I4/mmm", "property": "optical response and colour of a metal", "method": {"name": "r²SCAN", "program": "dft", "known_error": "In our tests on 21 metals, its reflectance near 633 nm missed the measured one by 4 percentage points in the median, but by 19 to 28 in copper, TiN and AuAl₂, and in an earlier test by 38 in VN."}, "notes": ["The spectrum is that of independent particles, without local fields or spin–orbit coupling. The free electrons' damping isn't calculated, but taken as 0.1 eV. The transitions between bands are smeared by 0.1 eV, and their lifetimes, which would smooth peaks and dips, are left out.", "A reflectance is a flat surface's at normal incidence, and the colour is that of its mirror reflection in daylight. They and ε are means over polarisations. The film is free-standing and has that mean ε, and the sunlight is AM1.5G. The sphere is far smaller than the wavelength, and a value for a range is a mean over photon energy.", "r²SCAN puts the filled d bands of Au too high, so any transitions from them begin too low, in a true metal by some tenths of an eV.", "The lowest plasmon is taken as the first energy at which ε₁ rises through zero with an ε₂ under 2, or under 5 if that zero is sharp. The strongest peak of energy loss can lie far higher. Over 8 eV ε₁ often grazes zero, so the plasmon can be many eV wide, and another zero could have counted. Its energy hasn't been tested against measurement."], "values": {"unscreened_plasma_energy_of_free_electrons_eV": 4.61, "least_unscreened_plasma_energy_over_polarisations_eV": 4.17, "polarisation_of_plasmon_and_onset": "across c", "lowest_plasmon_eV": 11.41, "interband_onset_eV": null, "reflectance_percent": {"450 nm": 49, "550 nm": 54, "633 nm": 48, "650 nm": 47}, "permittivity_at_633_nm": {"ε1": 13, "ε2": 20}, "interband_ε2": {"0.5 eV": 8.3, "0.75 eV": 7.2, "1 eV": 7.6, "1.25 eV": 11, "1.5 eV": 13, "2 eV": 20, "3 eV": 9.6, "5 eV": 11}, "colour_CIELAB": {"L*": 78, "a*": -5, "b*": 4, "C*": 6}, "sunlight_absorbed_by_an_opaque_piece_percent": 51, "daylight_through_a_10_nm_film_percent": 20, "width_of_hyperbolic_range_eV": 0.0, "absorption_of_a_small_sphere_in_water_um2_per_um3": {"400 to 700 nm": 15, "700 to 1350 nm": 6.6}, "mean_interband_ε2_from_800_to_2500_nm": 9.3}, "structure": {"cell": {"a": 3.542, "c": 8.757}, "sites": [["Sc", "2a", 0, 0, 0], ["Au", "4e", 0, 0, 0.3368]], "relaxed_in": "r²SCAN", "starting_structure": "a calculated one from the Materials Project"}, "ground_state": {"method": "r²SCAN", "program": "dft", "energy_above_hull_meV_per_atom": 0, "magnetic_order": "none"}, "notes_on_the_results": {"notes": ["The free electrons' plasma energy is 4.61 eV (4.8 across c and 4.2 along c). The plasmon is given for light polarised across c, where the crystal conducts best. That polarisation's ε₁ first rises through zero at 1.03 eV, but with an ε₂ of 8.6 that is too damped to count as a plasmon. The lowest zero that is sharp, or has little loss, is the plasmon at 11.41 eV.", "Up to 8 eV, the mean ε₂ of the transitions between bands has local peaks of 25 at 2.2 eV and 16 at 5.6 eV. For light polarised across c, the ε₂ of the transitions between bands is already over 1 at 0.3 eV, the lowest energy that is looked at, so no onset is given. A clear window, in which it stays under 1 just above the plasmon, is looked for only where the plasmon lies under 5 eV.", "At 633 nm, depending on the polarisation, it reflects 49% across c and 46% along c, a contrast of 4 points by the unrounded values.", "Between 0.5 and 5 eV, a small sphere of it in water absorbs with its most prominent peak at 3.08 eV, where its cross-section for each volume is 31 μm² per μm³ and ε is −1.6 + 6.0i for the polarisation that absorbs most. By 5 eV that cross-section has risen further, to 40. The sphere's plasmon needs ε₁ near −3.5 and a small ε₂.", "From 2.75 eV to 3.15 eV, ε₁ is negative for one polarisation and positive for another, and that is the widest of several such stretches. But to count as hyperbolic it has to be larger in size than ε₂ in both, and no such range is 0.05 eV wide. Within that stretch it comes nearest at 3.05 eV, where ε is 3.5 + 11i across c and −2.2 + 6.5i along c."]}, "run_times": {"this_property": ["r²SCAN single point with independent-particle optics (3 atoms, 1,125 k-points, 22 empty bands): 60 s on 4 vCPUs (AMD EPYC)."]}}